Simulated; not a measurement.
{"formula": "C9H7FO", "space_group": "P-1", "property": "spin–orbit splittings at the band edges", "method": {"name": "r²SCAN with spin–orbit coupling", "program": "dft", "known_error": "In our tests on 11 semiconductors with no atom heavier than tellurium, r²SCAN's split-off energies were typically 5% under the measured ones (in Carrier and Wei, arXiv:cond-mat/0403409), while its gaps are usually too narrow, and its spin splittings have had only one test against measurement (Sakano et al., arXiv:1205.3005)."}, "notes": ["The bands, and so the gap, were made self-consistent with spin–orbit coupling, with no atom moved.", "The crystal has an inversion, which with time reversal keeps every level twofold, so no band's spins are split.", "Coordinates of k are in the reciprocal axes of the conventional cell.", "The remaining notes are on the crystal's structure and ground state.", "In a crystal of molecules, the gap in r²SCAN+rVV10 was typically 35 to 45% narrower than by G₀W₀ in our tests."], "values": {"r²SCAN_gap_without_the_coupling_eV": 3.15, "r²SCAN_gap_with_the_coupling_eV": 3.15, "valence_top_at": "zone-boundary point k = (0.5, −0.5, 0)", "conduction_bottom_at": "zone-boundary point k = (0.5, −0.5, 0)", "valence_spin_splitting_meV": 0, "valence_spin_splitting_coefficient_α_eV_Å": 0, "conduction_spin_splitting_meV": 0, "conduction_spin_splitting_coefficient_α_eV_Å": 0}, "structure": {"cell": {"a": 6.449, "b": 9.21, "c": 12.057, "alpha": 98.82, "beta": 93.98, "gamma": 107.58}, "sites": [["C", "2i", 0.0034, 0.1874, 0.4392], ["C", "2i", 0.0151, 0.4882, 0.7189], ["C", "2i", 0.0484, 0.6868, 0.6121], ["C", "2i", 0.0659, 0.3997, 0.3138], ["C", "2i", 0.1361, 0.9457, 0.8855], ["C", "2i", 0.1606, 0.7173, 0.9829], ["C", "2i", 0.1796, 0.8638, 0.4862], ["C", "2i", 0.2042, 0.4608, 0.685], ["C", "2i", 0.2358, 0.6592, 0.5749], ["C", "2i", 0.2418, 0.0483, 0.8195], ["C", "2i", 0.2377, 0.8407, 0.9132], ["C", "2i", 0.3164, 0.5481, 0.6116], ["C", "2i", 0.3204, 0.7589, 0.494], ["C", "2i", 0.3379, 0.6375, 0.9831], ["C", "2i", 0.4355, 0.8408, 0.8731], ["C", "2i", 0.4385, 0.051, 0.7774], ["C", "2i", 0.4641, 0.0562, 0.1956], ["C", "2i", 0.493, 0.2817, 0.0879], ["H", "2i", -0.0214, 0.9456, 0.9111], ["H", "2i", 0.0057, 0.0924, 0.3732], ["H", "2i", -0.0012, 0.6385, 0.9462], ["H", "2i", 0.1181, 0.8538, 0.3976], ["H", "2i", 0.1664, 0.2306, 0.4876], ["H", "2i", 0.1416, 0.7683, 0.068], ["H", "2i", 0.2092, 0.3814, 0.28], ["H", "2i", 0.2584, 0.3719, 0.7152], ["H", "2i", 0.2839, 0.984, 0.5155], ["H", "2i", 0.2749, 0.5137, 0.9473], ["H", "2i", 0.3128, 0.061, 0.2279], ["H", "2i", 0.4176, 0.6453, 0.0678], ["H", "2i", 0.4629, 0.5285, 0.5829], ["H", "2i", 0.5064, 0.1331, 0.7234], ["O", "2i", 0.3279, 0.3139, 0.1088], ["O", "2i", 0.4752, 0.7581, 0.441], ["F", "2i", 0.0957, 0.6007, 0.2119], ["F", "2i", 0.1446, 0.1513, 0.7917]], "relaxed_in": "r²SCAN+rVV10", "starting_structure": "a measured one from the Crystallography Open Database"}, "ground_state": {"method": "r²SCAN+rVV10", "program": "dft", "energy_above_hull_meV_per_atom": 209, "magnetic_order": "none"}, "notes_on_the_results": {"notes": ["Without the coupling, neither edge is a threefold level that lies clear of the other bands, so no split-off energy is given.", "The remaining notes are on the crystal's structure and ground state.", "Its volume ends 9% smaller than in the measured structure from which it began. The calculation leaves out thermal and zero-point expansion."]}, "run_times": {"this_property": ["r²SCAN single point, 2 runs (72 atoms): 15 s (18 k-points) and 33 s (72 k-points) on 16 vCPUs (Intel Xeon).", "r²SCAN single point with band energies, 2 runs (72 atoms, 18 k-points): 18 s (bands at 14 k-points) and 40 s (bands at 53 k-points) on 16 vCPUs (Intel Xeon).", "r²SCAN+SOC single point with band energies (72 atoms, 18 k-points, with a search for the band edges over many further k-points): 58 s on 16 vCPUs (Intel Xeon).", "Together these used 44 vCPU-minutes."]}}